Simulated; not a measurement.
{"property": "XPS core-level shifts at a defect", "host": "rutile TiO₂", "formula": "TiO2", "space_group": "P4_2/mnm", "defect": "Zn on a site of Ti", "symbol": "Zn_Ti(-2)", "charge": -2, "series": ["Core-level shifts of the host's atoms around a guest on a site of Ti in rutile TiO₂"], "method": "Every value is calculated by DFT, and not measured, in the plane-wave PAW program VASP 6.6.1. The cell has 144 sites, on a lattice from r²SCAN in our DFT code, with one mean-value k-point, a cutoff of 410 eV, a finer grid for the density than usual and the PAW files O, Ti_sv and Zn. The start is the lowest state of this charge in an earlier search of many sites, shapes and spins, in r²SCAN and HSE06. Its relaxation is in the meta-GGA r²SCAN, as a closed shell. That state's bonds, charges and core levels are used to choose at most three atoms, within 5.5 Å of the defect. On that structure, r²SCAN, the screened hybrid HSE06 and the GGA PBEsol give each one's binding energy as the difference of two total energies (ΔSCF), without and with a whole core hole. Its electron leaves the cell, the valence electrons relax, and the atoms and the other core electrons are held. The hole has no spin, and there is no spin–orbit coupling. Such an energy holds a constant of the PAW file, so only its shift is given, from a reference in the same supercell. Our own code aligns each cell with the perfect one by its far atoms' core levels, and takes out the potential of a charged defect's images, as Kumagai and Oba's point charges (Phys. Rev. B 89, 195205) in the crystal's calculated static permittivity. Bader charges are from critic2, with the smooth valence density summed in the whole density's basins, so they can differ from all-electron ones. The warm-ups start from neutral atoms' density, which in a charged cell draws a harmless warning from VASP's mixer (BRMIX).", "definitions": "A positive shift is to a higher binding energy. It's that between two peaks of one sample, with one Fermi level, in the limit of few defects. A defect that moves the Fermi level also moves all the peaks together, which isn't counted. A charged defect's own potential is counted, with no screening by free carriers or by a nearby defect of the other sign. The initial-state part is from the Kohn–Sham core level in the ground state, and the screening part is the rest, which is negative where the electrons screen the hole better than at the reference. The final state is the one that an SCF with a closed shell reached, and there are no satellites, widths or intensities. Few atoms lie beside a dilute defect, so a shift doesn't show that its peak could be seen. A small v is a vacancy.", "lab_check": "This method missed its lab check, whose mark was a mean miss of 25%. On 36 shifts of a host's atom with one or two known bonds changed, r²SCAN's mean miss was 0.63 eV, or 56% of the measured shifts' mean size (59% in HSE06 and 52% in PBEsol). Of the 34 that were measured at 0.3 eV or more, it gave 33 the right sign and 1 almost no shift, but it gave the smaller shift of Si–H in silicon the wrong sign. All are lines of O, C, Si, Ge or As, so no metal's line was checked, and none was measured at a lone defect in a bulk crystal. They are of the same bond at a surface, at an interface or in a film, where its strain, screening and charge differ. Our shift was too large in 13 of the 14 where our defect was charged (mostly O–H), and too small in 15 of the 22 where it was neutral. On 6 shifts between two forms of a guest, mostly in heavily doped or implanted samples, r²SCAN's mean miss was 2.55 eV (89%), with every sign right. Most of that miss is from two shifts in SiO₂ between forms of opposite charge, which it made about 2.5 times too large.", "known_error": "In our tests in r²SCAN, a cell about twice as large moved 35 shifts at 16 charged defects by a mean 0.02 eV (1.5% of their mean size) and at most 0.08, and 12 shifts at 6 neutral ones by a mean 0.04 eV (6%) and at most 0.15, at a deep defect in silicon. A cutoff of 600 eV with harder PAW files for the light elements moved 20 shifts by a mean 0.01 eV (0.7%). Like atoms' core levels in the perfect cells differ by up to 0.04 eV, and mostly by under 0.01, so a shift of under 0.1 eV means little. Searching 47 defects again, with three times the random moves, found a state that was over 0.1 eV lower at 5 of their 154 stable charges (3%), all in oxides.", "notes": ["Zn's own line isn't given, as this defect is the reference for Zn's other forms in this crystal."], "lines": [{"line": "O 1s", "atom": "O6", "which": "the O whose bonds the defect changes most, or one of several such, which is on or near a site of its own, 2.1 Å from the nearest part of the defect", "neighbours_in_r²SCAN": "2 Ti at 1.87 to 1.88 Å and 1 Zn at 2.07 Å", "Bader_charge_in_r²SCAN_e": -1.15, "against": "the line of O in the perfect crystal", "shift_eV": {"r²SCAN": -0.17, "HSE06": -0.25, "PBEsol": -0.13}, "agreement_between_methods": "The three methods agree on the sign. They span 0.12 eV, or 65% of their mean size.", "parts_in_r²SCAN_eV": {"initial_state": -0.18, "screening": 0.01}, "alignment_and_images_included_in_r²SCAN_eV": -0.04, "reference_sites_in_r²SCAN": [{"neighbours": "3 Ti at 1.95 to 1.98 Å", "Bader_charge_e": -1.17}]}, {"line": "Ti 2p", "atom": "Ti8", "which": "of the Ti at and around the defect, the one with the largest initial-state shift, which is on or near a site of its own, 2.9 Å from the nearest part of the defect", "neighbours_in_r²SCAN": "6 O at 1.88 to 2.00 Å", "Bader_charge_in_r²SCAN_e": 2.34, "against": "the line of Ti in the perfect crystal", "shift_eV": {"r²SCAN": -0.18, "HSE06": -0.22, "PBEsol": -0.15}, "agreement_between_methods": "The three methods agree on the sign. They span 0.07 eV, or 38% of their mean size.", "parts_in_r²SCAN_eV": {"initial_state": -0.19, "screening": 0.01}, "alignment_and_images_included_in_r²SCAN_eV": -0.04, "reference_sites_in_r²SCAN": [{"neighbours": "6 O at 1.95 to 1.98 Å", "Bader_charge_e": 2.35}]}], "structure_in_r²SCAN": {"shape": "One Zn lies on a 6-fold site of Ti, with 6 O at 2.03 to 2.07 Å.", "largest_force_eV_per_Å": 0.02, "triplet_above_the_closed_shell_at_this_structure_and_k_point_eV": 2.37, "nearest_and_most_shifted_atoms": {"columns": "atom, x, y and z (Å from the defect's middle), Bader charge (e), and initial-state shift (eV; O 1s and Ti 2p) from its own site in the perfect crystal, or for one of the defect's own atoms from its reference", "rows": ["Zn1 0.000 0.000 0.000 +1.45 –", "O2 -1.434 -1.436 0.001 -1.14 +0.00", "O3 1.435 1.435 0.000 -1.14 +0.00", "O4 -0.940 0.942 1.582 -1.15 -0.18", "O5 0.940 -0.941 -1.582 -1.15 -0.18", "O6 -0.941 0.943 -1.582 -1.15 -0.18", "O7 0.941 -0.942 1.583 -1.15 -0.18", "Ti8 0.003 0.007 -2.914 +2.34 -0.19", "Ti9 -0.002 -0.003 2.915 +2.34 -0.19", "O10 3.190 -1.393 0.000 -1.18 +0.01", "O11 -3.189 1.394 0.000 -1.18 +0.01", "O12 1.391 -3.192 0.001 -1.18 +0.01", "O13 -1.391 3.193 0.000 -1.18 +0.01", "Ti14 2.252 -2.261 -1.472 +2.33 -0.16", "Ti15 -2.252 2.263 1.472 +2.33 -0.16", "Ti16 2.256 -2.259 1.472 +2.33 -0.16"]}, "primitive_cell_Å": ["0.0000 0.0000 2.9532", "4.5962 0.0000 0.0000", "0.0000 4.5962 0.0000"], "supercell_matrix": [[3, 0, 2], [-3, 2, 0], [-3, 0, 2]], "nearest_image_Å": 12.8}, "run_times": ["r²SCAN relaxation in VASP, with core levels and a triplet's single point (144 atoms): 1,404 s on 16 vCPUs (AMD EPYC).", "r²SCAN relaxation of the perfect cell in VASP, with core levels (144 atoms): 301 s on 16 vCPUs (AMD EPYC).", "r²SCAN single point in VASP, and its Bader charges in critic2, 2 runs (144 atoms): 515 s each on 16 vCPUs (AMD EPYC, Intel Xeon).", "r²SCAN single points without a core hole and with each, in VASP, from a semilocal warm-up, 3 runs (144 atoms): 491 to 1,056 s each on 16 vCPUs (AMD EPYC, Intel Xeon).", "HSE06 single point without a core hole, in VASP, from a semilocal warm-up, 2 runs (144 atoms): 1,464 to 2,554 s each on 16 vCPUs (AMD EPYC).", "HSE06 single point with a core hole, in VASP, from a semilocal warm-up, 4 runs (144 atoms): 1,479 to 5,541 s each on 16 vCPUs (AMD EPYC, Intel Xeon).", "PBEsol single points without a core hole and with each, in VASP, from a semilocal warm-up, 3 runs (144 atoms): 307 to 748 s each on 16 vCPUs (AMD EPYC, Intel Xeon).", "PBEsol single point without a core hole, in VASP, from a semilocal warm-up (144 atoms): 177 s on 16 vCPUs (Intel Xeon)."]}